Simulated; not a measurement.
{"formula": "BaRuO3", "space_group": "R-3m", "property": "the phonon spectrum, its stability, and the vibrational entropy and zero-point energy", "method": {"name": "harmonic phonons, starting from the crystal as relaxed in r²SCAN", "program": "dft", "settings": {"functional": "PBEsol"}, "run_in": "PBEsol", "as_run": ["The crystal was first relaxed again in that method, from 13.81 to 13.40 Å³ per atom. There it has lost its moments, so these are the phonons of another electronic state."], "by_quantity": ["highest phonon at Γ without LO–TO splitting: PBEsol, harmonic, on the crystal relaxed again in that"], "in_general": "Force constants come from frozen waves, after relaxing the crystal again if the functional is another, and the LO–TO splitting from Born charges. Anharmonicity is left out, so a structure that heat keeps stable can have imaginary modes. Soft modes depend strongly on the cell, and therefore on the functional. Nine in ten simple crystals' entropies lie within 6% of measured ones (76 tests; CRC Handbook; Robie and Hemingway, 1995). The DFT code gives the forces and Born charges. Our own scripts find the force constants and frequencies at the calculated wavevectors. phonopy interpolates between them, and the scripts sum over its modes.", "caveats": ["The ground state's runs didn't search the filling of the open d or f shell, so a state of lower energy, perhaps with a gap, may have been missed."]}, "notes": ["Dispersion: every mode's frequency in cm⁻¹ along three lines from Γ, in the reciprocal axes of the conventional cell, up to the wave that doubles the primitive cell. A point with * is interpolated."], "caution": "Some of these results are doubtful; see the notes after them.", "structure": {"cell": {"a": 5.771, "c": 21.549}, "sites": [["Ba", "3a", 0, 0, 0], ["Ba", "6c", 0, 0, 0.218], ["Ru", "3b", 0, 0, 0.5], ["Ru", "6c", 0, 0, 0.3832], ["O", "9e", 0.5, 0, 0], ["O", "18h", 0.1563, 0.8437, 0.5584]], "relaxed_in": "r²SCAN", "starting_structure": "a calculated one from the Materials Project"}, "values": {"has_no_imaginary_phonon_by_PBEsol": false, "lowest_optical_phonon_at_Γ_(negative_if_imaginary)_by_PBEsol_in_cm⁻¹": 53, "highest_phonon_at_Γ_without_the_LO_shift_by_PBEsol_in_cm⁻¹": 672, "lowest_phonon_among_the_waves_that_double_the_cell_(negative_if_imaginary)_by_PBEsol_in_cm⁻¹": -26, "most_imaginary_phonon_(negative_or_0_if_there_is_none)_by_PBEsol_in_cm⁻¹": -26, "top_of_the_phonon_spectrum_by_PBEsol_in_cm⁻¹": 678, "mean_phonon_frequency_by_PBEsol_in_cm⁻¹": null, "ratio_of_the_lowest_phonon_gap's_upper_edge_to_its_lower_(1_if_there_is_no_gap)_by_PBEsol": null, "zero-point_energy_by_PBEsol_in_meV_per_atom": null, "vibrational_entropy_at_298_K_by_PBEsol_in_J/(K·mol_of_atoms)": null, "harmonic_heat_capacity_at_298_K_by_PBEsol_in_J/(K·mol_of_atoms)": null}, "notes_on_the_results": {"notes": ["Harmonic phonons with PBEsol, by frozen waves at 4 distinct wavevectors, interpolated by phonopy from a superlattice that is at least 11 Å across. The softest waves were calculated again with more k-points. The crystal was first relaxed again in that method, from 13.81 to 13.40 Å³ per atom. There it has lost its moments, so these are the phonons of another electronic state. The electrons are smeared by 0.15 eV, which weakens any anomaly that comes from the Fermi surface.", "Structure in PBEsol: {\"group\": \"R-3m\", \"cell\": {\"a\": 5.689, \"c\": 21.516}, \"sites\": [[\"Ba\", \"3a\", 0, 0, 0], [\"Ba\", \"6c\", 0, 0, 0.2188], [\"Ru\", \"3b\", 0, 0, 0.5], [\"Ru\", \"6c\", 0, 0, 0.383], [\"O\", \"9e\", 0.5, 0, 0], [\"O\", \"18h\", 0.1567, 0.8433, 0.5588]]} Neighbours: Ba1 has 12 O (6 at 2.84 and 6 at 2.90 Å) [BaO₁₂ cuboctahedron]. Ba2 has 12 O (6 at 2.85, 3 at 2.95 and 3 at 2.96 Å) [BaO₁₂ anticuboctahedron]. Ru1 has 6 O at 2.00 Å and 2 Ru at 2.52 Å [RuO₆ octahedron, angles 84 to 96°]. Ru2 has 6 O (3 at 1.96 and 3 at 1.99 Å) and 1 Ru at 2.52 Å [RuO₆ octahedron, angles 85 to 93°]. O1 has 2 Ru at 1.96 Å (180° apart) and 4 Ba (2 at 2.84 and 2 at 2.96 Å). O2 has 2 Ru at 1.99 and 2.00 Å (78° apart) and 4 Ba (2 at 2.85, 1 at 2.90 and 1 at 2.95 Å). The shortest Ba–Ru distance is 3.45 Å and Ba–Ba 3.98 Å.", "Stability: there are imaginary modes at 1 of the 4 wavevectors that were calculated. The lowest mode is 26i cm⁻¹ at q = (0, 0, 3/2). It has 38% of its kinetic energy on O, 37% on Ru and 25% on Ba, and moves the atoms mostly perpendicular to c. O moves furthest. So the crystal would distort at 0 K in this electronic state, which doesn't show that it would in its own. Here q is in the reciprocal axes of the conventional cell.", "At Γ the optical modes are at 53 (×2), 60, 76, 78, 96 (×2), 110 (×2), 119 (×2), 178, 184, 189 (×2), 227, 228 (×2), 291, 295 (×2), 297 (×2), 304, 314, 344 (×2), 420 (×2), 437 (×2), 445, 481, 531 (×2), 542 (×2), 593, 638, 670 and 672 (×2) cm⁻¹. The whole spectrum's top is 678 cm⁻¹.", "On the zone's boundary, where a wave doubles the cell, the lowest mode at each point is 26i cm⁻¹ at q = (0, 0, 3/2), 55 cm⁻¹ at q = (0, 1/2, 1) and 56 cm⁻¹ at q = (1/2, 0, 1/2).", "The following don't count as values, since they need every mode to be real. With every imaginary mode taken as a real one of the same size, the sums over the zone give a mean frequency of 302 cm⁻¹, a zero-point energy of 56.1 meV per atom, and at 298 K an entropy of 24.6 and a heat capacity of 20.3 J/(K·mol of atoms). The lowest gap in the spectrum runs from 354 to 419 cm⁻¹.", "Along (ζ, 0, 0), ζ = 0: 0 (×3), 53 (×2), 60, 76, 78, 96 (×2), 110 (×2), 119 (×2), 178, 184, 189 (×2), 227, 228 (×2), 291, 295 (×2), 297 (×2), 304, 314, 344 (×2), 420 (×2), 437 (×2), 445, 481, 531 (×2), 542 (×2), 593, 638, 670, 672 (×2); ζ = 3/4*: 50, 51, 62, 64, 71, 82, 91, 93, 98, 112, 115, 122, 124, 142, 153, 183, 185, 219, 231, 231, 251, 258, 280, 299, 303, 309, 320, 326, 330, 345, 421, 428, 436, 438, 457, 471, 520, 530, 553, 561, 589, 626, 669, 672, 674; ζ = 1*: 18i (×2), 54, 57 (×2), 69, 77, 99 (×2), 114 (×2), 126, 126 (×2), 128, 179 (×2), 217, 234 (×2), 243, 267, 295 (×2), 296, 313 (×2), 319, 337 (×2), 424 (×2), 434 (×2), 458, 477, 518 (×2), 555 (×2), 600, 632, 668, 671 (×2); ζ = 3/2: 55, 63, 66, 73, 86, 88, 90, 93, 100, 100, 112, 140, 146, 171, 171, 191, 195, 199, 206, 235, 255, 261, 277, 280, 306, 313, 326, 328, 337, 349, 422, 429, 429, 448, 457, 464, 515, 554, 557, 564, 587, 602, 669, 673, 676.", "Along (ζ, ζ, 0), ζ = 0: as above; ζ = 1/3*: 57, 60, 62, 78, 80, 87, 89, 93, 99, 108, 129, 134, 144, 162, 169, 190, 199, 212, 217, 227, 253, 255, 276, 295, 300, 308, 321, 334, 336, 346, 423, 428, 433, 448, 454, 466, 533, 536, 552, 572, 582, 606, 671, 672, 678; ζ = 1/2: 55, 63, 66, 73, 86, 88, 90, 93, 100, 100, 112, 140, 146, 171, 171, 191, 195, 199, 206, 235, 255, 261, 277, 280, 306, 313, 326, 328, 337, 349, 422, 429, 429, 448, 457, 464, 515, 554, 557, 564, 587, 602, 669, 673, 676.", "Along (0, 0, ζ), ζ = 0: as above; ζ = 3/4*: 7i (×2), 48, 55 (×2), 71, 74, 98 (×2), 105, 114 (×2), 122 (×2), 138, 184 (×2), 225, 229, 232 (×2), 271, 295 (×2), 303, 307 (×2), 316, 340 (×2), 422 (×2), 435 (×2), 453, 479, 521 (×2), 552 (×2), 598, 634, 668, 671 (×2); ζ = 3/2: 26i (×2), 60 (×2), 60, 66, 79, 100 (×2), 115 (×2), 120, 133 (×2), 156, 174 (×2), 198, 237 (×2), 263, 266, 282, 295 (×2), 321 (×2), 321, 331 (×2), 427 (×2), 432 (×2), 465, 473, 516 (×2), 557 (×2), 604, 629, 667, 671 (×2)."], "on_the_method": {"caveats": ["Stability: there are imaginary modes at 1 of the 4 wavevectors that were calculated.", "The following don't count as values, since they need every mode to be real. With every imaginary mode taken as a real one of the same size, the sums over the zone give a mean frequency of 302 cm⁻¹, a zero-point energy of 56.1 meV per atom, and at 298 K an entropy of 24.6 and a heat capacity of 20.3 J/(K·mol of atoms)."]}}, "run_times": {"this_calculation": ["PBEsol single point, 2 runs (15 atoms): 11 s (48 k-points, spin-polarised) and 17 s (784 k-points) on 4 vCPUs (AMD EPYC).", "PBEsol single point, 60 runs: from 22 s (15 atoms, 1,568 k-points) to 6.5 min (30 atoms, 784 k-points) on 16 vCPUs, summing to 1.7 h.", "PBEsol relaxation, 5 runs (15 atoms): from 19 s to 44 s (both of those: 486 k-points, spin-polarised, 2 steps) on 16 vCPUs, summing to 2.1 min.", "phonopy, phonon spectrum and thermal properties from given force constants (15 atoms): 3 s on 4 vCPUs (Intel Xeon).", "phonopy, phonon dispersion from given force constants (15 atoms): 2 s on 4 vCPUs (Intel Xeon).", "Together these used 28 vCPU-hours."]}}